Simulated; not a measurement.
{"conductor": "RuAl (CsCl type)", "boundary": "Σ19 (532)[-111] symmetric tilt boundary", "disorientation_deg": 46.8, "series": ["The resistance of grain boundaries in RuAl (CsCl type): symmetric tilt about [-111]", "The resistance of the Σ19 (532)[-111] symmetric tilt boundary in cubic conductors"], "method": "Landauer transmission at zero bias between two semi-infinite perfect crystals, from plane-wave PAW DFT in our DFT code, in r²SCAN, PBEsol and LAK (the meta-GGA of Lebeda, Aschebrock and Kümmel), all on one structure. The junction's potential comes from a slab of 222 atoms, with about 15 Å or more of each crystal, k-points that span 57 Å or more, Fermi–Dirac occupations at 300 K and no search for lower electronic states. Each crystal's potential comes from a bulk run of its own. The plane waves fade out smoothly around 450 eV in r²SCAN, 360 eV in PBEsol and 570 eV in LAK. The conductance per area, G, is averaged over the electrons' energies at 300 K, with the atoms at rest, and is summed over 301 inequivalent k-points in r²SCAN, which the program refined. With G₁ and G₂ the perfect crystals' ballistic conductances, the specific resistance is 1/G − (1/G₁ + 1/G₂)/2, a formula that takes the arriving electrons' directions to be randomised. 1 fΩ m² is 10⁻¹⁵ Ω m². In r²SCAN, PBEsol and LAK we left out the program's second self-consistent run, at 300 K and on refined k-points.", "structure_found_by": "The clean boundary is flat, ordered and at 0 K. 466 trials on interatomic potentials, ranked by the learned potential PET-MAD, proposed its forms, at the crystal's own composition. r²SCAN relaxed the best in a periodic bicrystal, whose boundaries are about 12 Å apart, and this is the lowest that ended soundly, or the simplest that ties with it. It was then set between two perfect crystals at r²SCAN's lattice, which were held at the offset of that bicrystal's grains, and r²SCAN relaxed the 24 Å between them again, in a slab with about 7 Å or more of each.", "tests": "On 15 ordered grain boundaries in 11 conductors, 25 Å of each crystal in the slab changed the resistance by at most 0.5%. Relaxing a region about 10 Å thicker around each of those boundaries changed its resistance by at most 2%. As a second code, SIESTA with TBtrans repeated 200 of our smaller ordered boundaries in PBEsol, on the same structures and by the same formula. Of those, 95 had a guest, and 183 were drawn at random. It gave no result on 2 more. Our DFT code's whole resistance differed from SIESTA's by a median 1.3%, and by at most 20%.", "lab_check": "We found no usable measurement of the resistance of a boundary or fault in such a compound. On elemental metals' clean boundaries this method missed its lab check, as in earlier studies, since real polycrystals resisted up to several times as much.", "doubts": ["Some of these results are doubtful; see the notes after them."], "results": {"r²SCAN": {"specific_resistance_fOhm_m2": 0.844, "conductance_per_fOhm_m2": 0.6345, "perfect_crystal's_ballistic_conductance_per_fOhm_m2": 1.37, "percent_of_channels_reflected": 53.6, "program's_estimate_of_the_k_sum's_error_in_the_conductance_percent": 0.7}, "PBEsol": {"specific_resistance_fOhm_m2": 0.807, "conductance_per_fOhm_m2": 0.6505, "perfect_crystal's_ballistic_conductance_per_fOhm_m2": 1.37, "percent_of_channels_reflected": 52.5, "program's_estimate_of_the_k_sum's_error_in_the_conductance_percent": 0.7}, "LAK": {"specific_resistance_fOhm_m2": 0.892, "conductance_per_fOhm_m2": 0.6152, "perfect_crystal's_ballistic_conductance_per_fOhm_m2": 1.36, "percent_of_channels_reflected": 54.9, "program's_estimate_of_the_k_sum's_error_in_the_conductance_percent": 0.7}}, "range_across_methods_as_percent_of_their_mean": 10.1, "resistivity_that_one_such_boundary_across_a_line_every_10_nm_would_add_uOhm_cm": {"r²SCAN": 8.44, "PBEsol": 8.07, "LAK": 8.92}, "copper_calculated_likewise": {"boundary": "Σ5 (210)[001] symmetric tilt boundary", "specific_resistance_fOhm_m2": {"r²SCAN": 0.142, "PBEsol": 0.14, "LAK": 0.146}, "this_boundary's_over_that": {"r²SCAN": 5.9, "PBEsol": 5.8, "LAK": 6.1}}, "the_boundary": {"about": "In r²SCAN, for the clean boundary in the periodic bicrystal. A bond joins unlike atoms within 3.23 Å. An atom is disturbed if its neighbours lie, as a root mean square, over a tenth of the shortest bond from their places in either grain. The grains are distorted even in their middles, so the bicrystal's two boundaries interact. ", "lattice_constants_A": [2.983, 2.983, 2.983], "energy_J_m2": 1.484, "excess_volume_A3_per_A2": 0.22, "repeat's_area_A2": 54.9, "the_boundary's_plane_is": "no mirror or glide plane", "disturbed_atoms_per_nm2": 36.5, "net_bonds_missing_per_nm2": 10.9, "shortest_distances_A": {"bicrystal": {"Al–Al": 2.63, "Al–Ru": 2.41, "Ru–Ru": 2.51}, "bulk": {"Al–Al": 2.98, "Al–Ru": 2.58, "Ru–Ru": 2.98}}}, "its_electrons": {"method": "r²SCAN", "percent_reflected_at_0.15_eV_below_the_Fermi_level_at_it_and_0.15_eV_above": [53, 54, 55], "least_and_most_Bader_charge_e": {"between_the_crystals": {"Al": [1.88, 2.13], "Ru": [-2.29, -1.58]}, "in_the_lower_crystal": {"Al": 2.12, "Ru": -2.12}}}, "structure": {"repeat_in_the_plane_A": [[5.1668, 0.0, 0.0], [1.7223, 10.6167, 0.0]], "lower_crystal": {"fills_the_heights_below_A": 0.452, "vectors_A": [[5.1668, 0.0, 0.0], [1.7223, 10.6167, 0.0], [0.0, -4.1908, 0.4839]], "atoms_A": [["Ru", 2.558, 7.189, 3.597], ["Al", 3.419, 7.469, 6.017]]}, "atoms_between_A": [["Al", 5.145, 0.482, 0.687], ["Ru", 2.567, 0.478, 0.683], ["Al", 1.7, 6.913, 1.182], ["Ru", 4.284, 6.912, 1.18], ["Al", 1.693, 2.716, 1.65], ["Ru", 4.279, 2.718, 1.654], ["Al", 3.43, 9.147, 2.154], ["Ru", 6.011, 9.144, 2.154], ["Al", 3.424, 4.961, 2.63], ["Ru", 0.839, 4.96, 2.63], ["Al", 3.405, 0.757, 3.099], ["Ru", 0.824, 0.757, 3.098], ["Al", 5.149, 7.196, 3.608], ["Ru", 2.562, 7.198, 3.61], ["Al", 5.123, 2.996, 4.057], ["Ru", 2.543, 3.001, 4.057], ["Al", 1.71, 9.423, 4.592], ["Ru", 4.286, 9.421, 4.59], ["Al", 1.71, 5.248, 5.057], ["Ru", 4.291, 5.247, 5.049], ["Al", 1.662, 1.03, 5.489], ["Ru", 4.248, 1.027, 5.505], ["Al", 3.434, 7.479, 6.052], ["Ru", 6.014, 7.481, 6.043], ["Ru", 0.815, 3.277, 6.443], ["Al", 3.392, 3.278, 6.449], ["Ru", 2.584, 9.696, 7.037], ["Al", 5.187, 9.69, 7.056], ["Al", 5.176, 5.544, 7.482], ["Ru", 2.591, 5.533, 7.48], ["Al", 5.083, 1.288, 7.868], ["Ru", 2.503, 1.28, 7.88], ["Ru", 4.328, 7.776, 8.508], ["Al", 1.745, 7.774, 8.5], ["Al", 1.68, 3.559, 8.789], ["Ru", 4.283, 3.555, 8.813], ["Al", 3.496, 9.929, 9.552], ["Ru", 6.086, 9.963, 9.613], ["Al", 3.498, 5.862, 9.895], ["Ru", 6.092, 5.832, 9.936], ["Al", 3.292, 1.574, 10.131], ["Ru", 0.739, 1.596, 10.242], ["Al", 5.164, 7.999, 10.986], ["Al", 5.187, 3.887, 11.094], ["Ru", 2.616, 8.036, 11.112], ["Ru", 2.624, 3.837, 11.155], ["Ru", 4.397, 1.747, 12.332], ["Al", 1.853, 1.8, 12.39], ["Al", 1.656, 5.974, 12.412], ["Ru", 4.25, 5.896, 12.438], ["Ru", 4.371, 10.049, 12.543], ["Al", 1.785, 9.973, 12.675], ["Ru", 2.684, 3.774, 13.658], ["Al", 5.25, 3.747, 13.718], ["Ru", 2.694, 7.888, 13.809], ["Al", 5.242, 7.906, 13.908], ["Ru", 0.834, 1.436, 14.537], ["Al", 3.397, 1.43, 14.616], ["Ru", 0.98, 5.698, 14.907], ["Al", 3.567, 5.725, 14.991], ["Ru", 6.113, 9.825, 15.303], ["Al", 3.533, 9.813, 15.307], ["Ru", 4.332, 3.416, 15.998], ["Al", 1.73, 3.405, 16.017], ["Al", 1.797, 7.634, 16.361], ["Ru", 4.378, 7.644, 16.366], ["Ru", 2.583, 1.152, 16.921], ["Al", 5.164, 1.16, 16.931], ["Ru", 2.632, 5.389, 17.366], ["Al", 5.222, 5.4, 17.356], ["Al", 5.235, 9.567, 17.809], ["Ru", 2.637, 9.568, 17.808], ["Ru", 0.872, 3.143, 18.378], ["Al", 3.451, 3.139, 18.373], ["Al", 3.481, 7.343, 18.797], ["Ru", 6.064, 7.344, 18.803], ["Al", 1.734, 0.901, 19.326], ["Ru", 4.319, 0.901, 19.32], ["Al", 1.761, 5.111, 19.784], ["Ru", 4.342, 5.11, 19.785], ["Al", 1.765, 9.292, 20.247], ["Ru", 4.342, 9.291, 20.254], ["Al", 5.183, 2.865, 20.773], ["Ru", 2.601, 2.867, 20.771], ["Al", 5.201, 7.061, 21.232], ["Ru", 2.616, 7.065, 21.231], ["Al", 3.467, 0.628, 21.731], ["Ru", 0.886, 0.628, 21.73], ["Al", 3.477, 4.828, 22.204], ["Ru", 0.892, 4.826, 22.206], ["Al", 3.482, 9.016, 22.685], ["Ru", 6.064, 9.014, 22.682], ["Al", 1.747, 2.585, 23.183], ["Ru", 4.332, 2.588, 23.179], ["Al", 1.752, 6.783, 23.654], ["Ru", 4.336, 6.781, 23.656], ["Al", 5.2, 0.353, 24.144], ["Ru", 2.621, 0.349, 24.15]], "upper_crystal": {"fills_the_heights_above_A": 24.382, "vectors_A": [[-5.1668, 0.0, 0.0], [-1.7223, -10.6167, 0.0], [0.0, 4.1908, 0.4839]], "atoms_A": [["Ru", 4.331, 3.427, 15.914], ["Al", 3.47, 3.148, 18.333]]}}, "notes_on_the_results": {"doubts": ["In the transmission's longer slab r²SCAN leaves a force of 0.12 eV/Å on a relaxed atom."]}, "run_times": ["r²SCAN relaxation between two leads, in our DFT code (154 atoms): 499 s on 32 vCPUs (Intel Xeon).", "r²SCAN transmission in our DFT code, in which at least one calculation stopped for want of memory (222 atoms): 1,061 s on 32 vCPUs (AMD EPYC 9755).", "r²SCAN transmission in our DFT code (222 atoms): 278 s on one H100.", "PBEsol transmission in our DFT code (222 atoms): 5,657 s on 32 vCPUs (AMD EPYC 9755).", "LAK transmission in our DFT code, in which at least one calculation stopped for want of memory: 2,237 s on 32 vCPUs (Intel Xeon).", "LAK transmission in our DFT code (222 atoms): 332 s on one H100."]}